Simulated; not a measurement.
{"formula": "Sr2MgIn4Al3", "space_group": "P-4m2", "property": "relaxed structure and formation energy", "method": {"name": "r²SCAN", "program": "dft", "known_error": "On alloys and other crystals with few anions or none in our tests, it missed measured formation enthalpies by 0.05 eV per atom and volumes by 1.5% on average. Its competing phases and elements may have used any of our builds. Put on one zero, their energies agreed within 0.13 meV per atom in nine of ten, but about one magnetic run in fifty ended in another state."}, "notes": ["A learned potential took the relaxation's first steps, and DFT finished it. No distortion of lower symmetry was looked for, except any that an order of spins or orbitals brings, so the crystal may be unstable against one.", "The hull is built from a list of measured and predicted phases of these elements, in the same method. Most of those were relaxed by a learned potential and then loosely by DFT, which in a few left the potential's cell as it was.", "The states at the Fermi level are averaged over about 0.1 eV.", "A label such as In1 counts that element's sites, in the structure's order.", "Our list of phases has no other structure of this formula, so none was compared."], "values": {"formation_energy_eV_per_atom": -0.349, "energy_above_hull_meV_per_atom": 31, "cohesive_energy_eV_per_atom": 2.92, "band_gap_eV": 0.0, "states_at_fermi_level_per_eV_per_atom": 0.22, "unenhanced_sommerfeld_coefficient_mJ_per_K2_per_mol_of_atoms": 0.51, "density_g_per_cm3": 4.77, "volume_Å3_per_atom": 25.74, "magnetic_order": "none", "dimensions_of_bonding": 3, "is_polar": false, "nearest_neighbours_Å": {"In–Al": 2.68, "Mg–In": 2.86, "Sr–Al": 3.53}, "neighbours": {"Sr": "6 Al (4 at 3.53 and 2 at 3.83 Å), 8 In (4 at 3.57 and 4 at 3.72 Å) and 2 Mg at 3.83 Å", "Mg": "4 In at 2.86 Å, 4 Al at 3.29 Å and 4 Sr at 3.83 Å [distorted cuboctahedron]", "In1 and In2": "4 Al at 2.83 Å, 4 In at 3.29 Å and 4 Sr at 3.72 Å [distorted cuboctahedron]", "In3": "3 Al (1 at 2.68 and 2 at 2.86 Å), 2 Mg at 2.86 Å and 4 Sr at 3.57 Å", "Al1": "4 In at 2.86 Å, 4 Mg at 3.29 Å and 4 Sr at 3.83 Å [distorted cuboctahedron]", "Al2": "5 In (1 at 2.68 and 4 at 2.83 Å) and 4 Sr at 3.53 Å"}, "lowest_mixture_of_other_formulas": [{"formula": "SrMgIn3", "space_group": "I-4m2", "share_of_atoms": 0.5, "formation_energy_eV_per_atom": -0.444, "structure_is_from": "the Materials Project"}, {"formula": "SrAl4", "space_group": "I4/mmm", "share_of_atoms": 0.25, "formation_energy_eV_per_atom": -0.26, "structure_is_from": "the Materials Project"}, {"formula": "SrIn2", "space_group": "P6_3/mmc", "share_of_atoms": 0.15, "formation_energy_eV_per_atom": -0.621, "structure_is_from": "the Materials Project"}, {"formula": "Al", "share_of_atoms": 0.1}], "energy_above_that_mixture_meV_per_atom": 31}, "structure": {"cell": {"a": 4.655, "c": 11.879}, "sites": [["Sr", "2g", 0, 0.5, 0.2561], ["Mg", "1a", 0, 0, 0], ["In", "1c", 0.5, 0.5, 0.5], ["In", "1d", 0, 0, 0.5], ["In", "2g", 0, 0.5, 0.8608], ["Al", "1b", 0.5, 0.5, 0], ["Al", "2g", 0, 0.5, 0.6355]], "relaxed_in": "r²SCAN", "before_relaxation": {"source": "a calculated one from the Alexandria database", "space_group": "P-4m2", "cell": {"a": 4.68, "c": 11.958}, "sites": [["Sr", "2g", 0, 0.5, 0.2548], ["Mg", "1a", 0, 0, 0], ["In", "1c", 0.5, 0.5, 0.5], ["In", "1d", 0, 0, 0.5], ["In", "2g", 0, 0.5, 0.8605], ["Al", "1b", 0.5, 0.5, 0], ["Al", "2g", 0, 0.5, 0.6355]]}}, "notes_on_the_results": {"notes": ["The formation energy is relative to fcc Sr (ferromagnetic in r²SCAN, unlike the real metal; the moments lower that metal by about 8 meV per Sr atom), hcp Mg, tetragonal In and fcc Al.", "No moments survive from a start with parallel spins."]}, "run_times": {"relaxation_and_ground_state": ["The learned potential PET-MAD, first guess at the structure, which DFT may not use (10 atoms): 15 s on 4 vCPUs (AMD EPYC).", "r²SCAN single point, 4 runs (10 atoms): from 8 s (128 k-points, light settings) to 23 s (384 k-points) on 4 vCPUs (AMD EPYC), summing to 70 s.", "r²SCAN relaxation, 2 runs (10 atoms): 10 s (384 k-points, 4 steps) and 12 s (144 k-points, 5 steps) on 16 vCPUs (AMD EPYC).", "r²SCAN single point with band energies (10 atoms, 196 k-points, bands at 101 k-points): 15 s on 16 vCPUs (AMD EPYC).", "Together these used 16 vCPU-minutes."]}}